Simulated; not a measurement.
{"formula": "BaLa2In2S7", "space_group": "Pbam", "property": "an insulator's quasiparticle gap, as photoemission measures it", "method": {"name": "G₀W₀, starting from the crystal as relaxed in r²SCAN", "program": "dft", "settings": {"start": "HSE06"}, "as_run": ["G₀W₀ from HSE06, by the DFT code, on the structure that r²SCAN relaxed in the DFT code, with the screening's full dependence on frequency and without spin–orbit coupling or phonons."], "by_quantity": ["band gap, least direct gap: G₀W₀ from HSE06"], "in_general": "One step of many-body perturbation theory corrects a starting functional's band edges for screened exchange and correlation. Excitons, phonons and spin–orbit coupling, which usually lower absorption edges, are left out. Started from r²SCAN it averaged 0.1 eV above 24 simple solids' measured gaps, and started from HSE06 0.3, scattering by 0.2. From r²SCAN, shallow filled d levels left gaps too narrow, by 1.4 eV in CuCl and 0.5 in ZnO, probably partly because our basis is incomplete. The DFT code calculates the quasiparticle levels. Our own scripts extrapolate them in plane waves and k-points, interpolate the corrections onto the crystal's denser bands, and for heavy atoms may estimate spin–orbit coupling from its effect in r²SCAN."}, "notes": ["G₀W₀ from HSE06, by the DFT code, on the structure that r²SCAN relaxed in the DFT code, with the screening's full dependence on frequency and without spin–orbit coupling or phonons."], "values": {"band_gap_by_G₀W₀_from_HSE06_in_eV": 2.78, "least_direct_gap_by_G₀W₀_from_HSE06_in_eV": 2.78, "excess_of_the_least_direct_gap_over_the_band_gap_by_G₀W₀_from_HSE06_in_eV": 0}, "structure": {"cell": {"a": 11.678, "b": 12.505, "c": 4.09}, "sites": [["Ba", "2a", 0, 0, 0], ["La", "4g", 0.1195, 0.3551, 0], ["In", "4h", 0.2087, 0.6212, 0.5], ["S", "2d", 0, 0.5, 0.5], ["S", "4g", 0.1402, 0.7141, 0], ["S", "4h", 0.0861, 0.1944, 0.5], ["S", "4h", 0.2136, 0.9373, 0.5]], "relaxed_in": "r²SCAN", "starting_structure": "a calculated one from the Open Quantum Materials Database"}, "notes_on_the_results": {"notes": ["Band gap by G₀W₀: 2.78 eV, direct, at Γ.", "In HSE06, G₀W₀'s two edge states lie 2.24 eV apart. With bare exact exchange in place of HSE06's exchange and correlation they would lie 8.0 eV apart, so screening takes back 5.2 eV. The quasiparticles' weights Z are 0.78 at the top and 0.82 at the bottom.", "Convergence: 12 k-points, with the screening and the empty bands cut off at 100 eV, give an unconverged 2.62 eV. Extrapolating the mesh, from 4 and 12 points, changes that by 0.00 eV. Extrapolating the basis, by runs with harder PAW files and cutoffs of up to 260 eV on a coarser mesh, and by a remainder that is fitted to higher cutoffs in small cells, changes it by +0.16 eV. The numerical error is about ±0.06 eV, mostly from the basis.", "Spin–orbit coupling changes r²SCAN's gap by under 0.02 eV."], "on_the_method": {"caveats": ["The numerical error is about ±0.06 eV, mostly from the basis."], "uncertainty_of_the_calculation": {"band gap": "0.06 eV"}}}, "run_times": {"this_calculation": ["G₀W₀@HSE06 quasiparticle energies with their ground state, 5 runs (24 atoms): from 59 s (4 k-points, 1,456 bands, 100 eV screening cutoff) to 13 min (2 k-points, 5,802 bands, 260 eV screening cutoff) on 16 vCPUs, summing to 22 min.", "G₀W₀@HSE06 quasiparticle energies with their ground state (24 atoms, 2 k-points, 1,456 bands, 100 eV screening cutoff): 2.3 min on 4 vCPUs (Intel Xeon).", "r²SCAN single point with band energies (24 atoms, 20 k-points, bands at 5 k-points): 23 s on 4 vCPUs (Intel Xeon).", "r²SCAN+SOC single point with band energies (24 atoms, 20 k-points, with a search for the band edges over many further k-points): 43 s on 16 vCPUs (AMD EPYC).", "Together these used 6.2 vCPU-hours."]}}